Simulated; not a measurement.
{"formula": "CsRbK2I4", "space_group": "P2/m", "property": "orbital make-up of the electronic states", "method": {"name": "r²SCAN+rVV10, with Löwdin's projections of the states", "program": "our DFT code", "known_error": "In our tests on 61 crystals, our DFT code and VASP agreed within 0.05 eV on a centre and 1 point on a share nine times in ten, but another choice of orbitals often changes a share by 10 to 60% of itself, and typically moves a centre by 0.1 eV, or by 0.3 for an early metal's d and 0.7 for a metal's p."}, "notes": ["Our DFT code projects the states on free atoms' orbitals, made orthogonal by Löwdin's method, and our own script averages over energy, so counts and shares are approximate.", "A shell's centre is the mean energy of the middle 80% of its filled states, over all its element's atoms, and its marks are the means around their 10% and 90% points. Its count includes its share of the bonds, so a formally empty shell has one too.", "Energies are from the valence-band top, and states are counted down to −17 eV. A shell may have gaps between its marks, so its centre is a mean and needn't be a level. Weight in a distant band can pull a mark far out, and the centre too.", "The shares of the highest filled and the lowest empty state are means over any states that are degenerate with them. Those within 0.3 eV can differ, since a flatter band nearby can outweigh that state.", "The empty d shell of Cs isn't projected on, so the other atoms' shares take in part of that weight.", "These states are calculated without spin–orbit coupling, which would split Cs 5p, I 5p and Rb 4p.", "The remaining notes are on the crystal's structure and ground state.", "The gap of a halide in r²SCAN+rVV10 is typically 25 to 35% too narrow, by our tests.", "With spin–orbit coupling a gap in r²SCAN+rVV10 is usually too narrow, so it needn't be nearer the real one than the gap without."], "caution": "Some of these results are doubtful; see the notes after them.", "structure": {"cell": {"a": 8.859, "b": 5.104, "c": 8.927, "beta": 109.24}, "sites": [["Cs", "1a", 0, 0, 0], ["Rb", "1e", 0.5, 0.5, 0], ["K", "1f", 0, 0.5, 0.5], ["K", "1g", 0.5, 0, 0.5], ["I", "2m", 0.2511, 0, 0.7334], ["I", "2n", 0.264, 0.5, 0.2721]], "relaxed_in": "r²SCAN+rVV10", "starting_structure": "a calculated one from the Alexandria database"}, "values": {"filled_shells": {"Cs 5p": {"electrons_per_atom": 6.0, "centre_eV": -6.84, "lower_mark_eV": -6.9, "upper_mark_eV": -6.8}, "Rb 4p": {"electrons_per_atom": 6.0, "centre_eV": -9.52, "lower_mark_eV": -9.7, "upper_mark_eV": -9.5}, "K 3p": {"electrons_per_atom": 6.0, "centre_eV": -12.26, "lower_mark_eV": -12.4, "upper_mark_eV": -12.1}, "I 5p": {"electrons_per_atom": 5.7, "centre_eV": -0.5, "lower_mark_eV": -1.0, "upper_mark_eV": -0.2}}, "shares_within_0.3_eV_of_the_valence_band_top_percent": {"I 5p": 98, "the rest": 2}, "shares_within_0.3_eV_of_the_conduction_band_bottom_percent": {"I 5p": 3, "the rest": 97}, "shares_of_the_highest_filled_state_percent": {"I 5p": 99, "the rest": 1}, "shares_of_the_lowest_empty_state_percent": {"the rest": 100}}, "ground_state": {"method": "r²SCAN+rVV10", "program": "our DFT code", "energy_above_hull_meV_per_atom": 17, "magnetic_order": "none"}, "notes_on_the_results": {"notes": ["The highest energy at which Cs 5p holds most of the states is −6.76 eV, and the next band begins 5.50 eV above that. The highest energy at which Rb 4p holds most of the states is −9.41 eV, and the next band begins 2.50 eV above that. The highest energy at which K 3p holds most of the states is −12.11 eV, and the next band begins 1.25 eV above that.", "The rest of the states lies in shells that aren't named, such as most elements' outer s, or in no orbital, as between the atoms. At the conduction-band bottom it is so large that the named shells are a poor description. Most metals' empty p shells aren't projected on, so their neighbours' counts and shares take in part of that weight."]}, "run_times": {"this_property": ["Our DFT code, r²SCAN+rVV10 single point with density of states (8 atoms, 45 k-points, 539-point k-mesh for the density of states): 20 s on 16 vCPUs (AMD EPYC)."]}}